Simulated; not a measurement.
{"molecule": "Ru(allyl)Cl(CO)3", "what": "The cross section and rate for the ionisation of (allyl)tricarbonylchlororuthenium by electrons, with its polarisability, in the gas", "formula": "C6H5ClO3Ru", "ligands": {"allyl": "allyl", "CO": "carbonyl"}, "about": "Each species is calculated as one molecule in vacuum, in its lowest form found. Molecules are chosen to fill series, and some have never been made.", "series": ["The ions of Ru(allyl)(CO)3X, in the gas", "The ions of Ru(allyl)Cl(CO)ₙ, in the gas"], "method": {"structure": "The lowest form found of the neutral, a singlet, from starts that the learned potential OrbMol-v2 proposed. It was relaxed in ωB97X-D3(BJ), in PySCF.", "cross_section": "The binary-encounter-Bethe (BEB) model of Kim and Rudd (Phys. Rev. A 50, 3954), a formula with no fitted constant, on the binding and kinetic energies of Hartree–Fock orbitals from PySCF 2.15.1. Those are in def2-TZVP. The level with the largest share (65%) of the orbital that ωB97X-D3(BJ)'s ion lacks is moved to ωB97M-V's vertical ionisation energy, as is any that lies above that, and the others keep Hartree–Fock's energies, which are often too deep. The rates depend strongly on those levels, so they're rougher than the peak. It's the total over all the ions that a collision gives, but leaves out excitation followed by autoionisation. Orbitals of like energies are listed together. Atoms beyond Ne have that basis uncontracted, and SBKJC core potentials, after Huo and Kim (Chem. Phys. Lett. 319, 576). Ionisation from those cores is left out.", "on_G₀W₀'s_levels": "The same sum, on ωB97X-D3(BJ)'s orbitals in that basis, with their binding energies from PySCF's G₀W₀ (density-fitted, by analytic continuation), and with no level moved. Each estimates a band of the photoelectron spectrum, without spin–orbit coupling, though beyond about 20 eV a real band often breaks up into satellites. Levels that DFT puts deeper than 40 eV only keep DFT's energies, and are marked so. A level's make-up is Löwdin's, in the free atoms' orbitals.", "dipole_and_polarisability": "ωB97M-V without its VV10 term, in PySCF, with all electrons in x2c-TZVPPall and diffuse functions. The polarisability is the electronic part alone, from the dipole in small static fields."}, "checks_against_measurements": ["On 1 measured peak cross section of a transition metal's compound, BEB on Hartree–Fock's levels is off by 0.30 Å² (2.0%), but that is too few to judge. BEB on G₀W₀'s levels is off by 9.7%.", "The rates, and the cross sections away from the peak, aren't checked.", "On 23 measured first photoelectron bands of transition metals' compounds (mostly closed shells), G₀W₀ is off by a mean of 0.25 eV (2.6%) and at most 0.7 eV, which passes the limit of 5% that was set beforehand. Their deeper levels aren't checked.", "On 16 measured polarisabilities (of hydrides, halides, three metallocenes and OsO4), ωB97M-V is off by a mean of 0.31 Å³ (3.6%), which passes the limit of 6% that was set beforehand, as do its trends. It had no case like this one, so this counts as unchecked."], "vertical_ionisation_energy_eV": {"ωB97M-V": 9.23, "PBE0-D3(BJ)": 9.11, "r²SCAN-D4": 9.07, "B2GP-PLYP-D3(BJ)": 9.26}, "Hartree–Fock_orbitals_[binding_eV,kinetic_eV,electrons]": [[9.8, 34.6, 2, "moved to the ionisation energy"], [10.3, 31.8, 2], [10.7, 33.4, 2], [11.5, 30.2, 2], [11.6, 53.5, 2], [12.8, 54.9, 4], [12.9, 37.7, 2], [15.2, 32.5, 4], [16.8, 32.9, 2], [17.9, 54.1, 6], [18.1, 44.1, 2], [18.5, 50.6, 8], [18.9, 38.9, 2], [19.1, 46.9, 2], [21.5, 33.8, 2], [22.7, 68.3, 6], [25.7, 38.1, 2], [27.2, 15.0, 2], [30.3, 39.4, 2], [41.8, 77.8, 6], [61.7, 59.7, 6], [89.1, 37.3, 2], [308.6, 436.1, 12], [562.8, 794.4, 6]], "BEB_cross_section_Å²": {"10 eV": 0.117, "12 eV": 0.865, "15 eV": 2.85, "20 eV": 6.67, "30 eV": 13.6, "50 eV": 20.0, "70 eV": 21.8, "100 eV": 21.9, "200 eV": 18.1, "500 eV": 11.0, "1000 eV": 6.75}, "its_peak": {"eV": 84, "Å²": 22.1}, "BEB_rate_coefficient_for_Maxwellian_electrons_m³_per_s": {"kT = 2 eV": {"value": 4.8e-16, "with_the_methods'_highest_and_lowest_ionisation_energies": [4.8e-16, 5e-16]}, "kT = 3 eV": {"value": 3.9e-15, "with_the_methods'_highest_and_lowest_ionisation_energies": [3.9e-15, 4e-15]}, "kT = 5 eV": {"value": 2.5e-14, "with_the_methods'_highest_and_lowest_ionisation_energies": [2.5e-14, 2.6e-14]}, "kT = 10 eV": {"value": 1.4e-13, "with_the_methods'_highest_and_lowest_ionisation_energies": [1.4e-13, 1.4e-13]}}, "on_G₀W₀'s_levels": {"G₀W₀_levels_[binding_eV,kinetic_eV,electrons,make-up]": [[9.4, 34.2, 4, "71% Cl 3p"], [9.8, 43.0, 2, "47% C 2p, 29% Ru 4d"], [9.9, 59.0, 2, "66% Ru 4d"], [10.5, 36.1, 2, "59% Cl 3p, 21% Ru 4d"], [10.8, 50.4, 2, "54% Ru 4d, 20% Cl 3p"], [11.1, 46.9, 2, "44% Ru 4d, 34% Cl 3p"], [12.0, 34.5, 2, "69% C 2p"], [14.0, 33.5, 4, "60% C 2p, 28% H 1s"], [15.3, 33.8, 2, "65% C 2p, 22% H 1s"], [16.2, 53.9, 12, "52% O 2p, 27% C 2p"], [16.3, 47.1, 2, "38% O 2p, 36% C 2p"], [16.6, 51.3, 4, "50% O 2p, 32% C 2p"], [17.1, 34.3, 2, "53% C 2p"], [19.1, 44.9, 2, "25% C 2p, 24% C 2s"], [19.5, 58.3, 2, "33% O 2p, 24% C 2s"], [19.5, 65.9, 4, "43% O 2p, 24% C 2s"], [22.4, 39.1, 2, "48% C 2s, 25% C 2p"], [22.9, 15.3, 2, "90% Cl 3s"], [25.9, 40.2, 2, "65% C 2s"], [35.4, 79.0, 6, "57% O 2s"], [54.6, 60.1, 6, "98% Ru 4p", "DFT's"], [78.0, 37.5, 2, "93% Ru 4s", "DFT's"], [282.2, 435.4, 12, "99% C 1s", "DFT's"], [525.9, 793.7, 6, "100% O 1s", "DFT's"]], "BEB_cross_section_Å²": {"10 eV": 0.215, "12 eV": 1.58, "15 eV": 4.17, "20 eV": 9.26, "30 eV": 17.4, "50 eV": 24.3, "70 eV": 26.1, "100 eV": 25.7, "200 eV": 21.0, "500 eV": 12.6, "1000 eV": 7.7}, "its_peak": {"eV": 79, "Å²": 26.2}, "BEB_rate_coefficient_for_Maxwellian_electrons_m³_per_s": {"kT = 2 eV": 7.7e-16, "kT = 3 eV": 5.7e-15, "kT = 5 eV": 3.5e-14, "kT = 10 eV": 1.8e-13}, "agreement": "Its first level, at 9.34 eV, is 1% above ωB97M-V's vertical ionisation energy without its spin–orbit shift. Its peak is 19% above that on Hartree–Fock's levels, and its rate at kT = 3 eV is 48% above theirs."}, "in_ωB97M-V": {"dipole_moment_D": 4.29, "mean_polarisability_Å³": 19.1}, "atoms_in_ωB97X-D3(BJ)_Å": "Ru 0.000 0.000 0.000; C -0.976 1.962 -0.381; C 0.424 2.109 -0.517; C 1.196 1.282 -1.367; H -1.589 1.705 -1.248; H -1.471 2.521 0.417; H 0.954 2.679 0.257; H 0.797 0.959 -2.331; H 2.284 1.344 -1.286; Cl -1.139 -0.717 -2.014; C -1.534 -0.794 0.889; O -2.460 -1.242 1.367; C 0.868 0.427 1.615; O 1.391 0.668 2.601; C 1.057 -1.603 -0.291; O 1.671 -2.531 -0.512", "run_times": ["ωB97X-D3(BJ) relaxations of a neutral species, with its vibrations, and its single points in four functionals and with spin–orbit coupling, and its ions at that structure, its Hartree–Fock orbitals and its dipole in small fields, in PySCF (16 atoms): 1,835 s on 16 vCPUs (AMD EPYC).", "ωB97X-D3(BJ) single points of a neutral and its cation, with the neutral's Hartree–Fock orbitals and G0W0 levels, in PySCF (16 atoms): 242 s on 16 vCPUs (Intel Xeon)."]}